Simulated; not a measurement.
{"formula": "W2MoSe2S4", "space_group": "P-6m2", "property": "point defect", "of": {"defect": "Se vacancy"}, "method": {"name": "HSE06 supercell at one k-point, with the atoms held where r²SCAN+rVV10 left them after a search in PBEsol, and corrected for its size", "program": "VASP 6.6.1, with our DFT code for the band gap and the permittivities, and pydefect 0.10.1 for the correction", "known_error": "Seven anion vacancies' levels were 0.5 eV from measured ones on average."}, "notes": ["Charges from +2 to −2 were calculated, in a supercell of 81 atoms whose images lie 9.6 Å apart. There, at one mean-value k-point, away from Γ, VASP relaxed nine defect structures with PBEsol, and then, with r²SCAN+rVV10, the best at each charge that the defect held. A relaxation stops, often at its first step in the second functional, once it is predicted to gain under 4 meV more in the first or 8 meV in the second, and that gain is counted. One that runs out of steps may have up to 50 meV left. The size correction (after Kumagai and Oba) uses a static permittivity of 5.1 to 14.0 by axis.", "The remaining notes are on the crystal's structure and ground state.", "The gap in r²SCAN+rVV10 is typically 20 to 30% too narrow, by our tests."], "structure": {"cell": {"a": 3.21, "c": 19.655}, "sites": [["W", "2g", 0, 0, 0.327], ["Mo", "1c", "1/3", "2/3", 0], ["Se", "2g", 0, 0, 0.086], ["S", "2h", "1/3", "2/3", 0.2481], ["S", "2h", "1/3", "2/3", 0.4058]], "relaxed_in": "r²SCAN+rVV10", "starting_structure": "a calculated one from the Alexandria database"}, "values": {"host_band_gap_eV": 1.48, "stable_charges": [0, -1], "transition_levels": [{"charges": "0/-1", "above_valence_band_eV": 1.35, "below_conduction_band_eV": 0.12}]}, "ground_state": {"method": "r²SCAN+rVV10", "program": "our DFT code", "energy_above_hull_meV_per_atom": 20, "magnetic_order": "none"}, "notes_on_the_results": {"notes": ["VASP then ran HSE06 on three of the defect's structures and on the perfect cell, with the atoms held. Those are the states that were stable in r²SCAN or might become so, and the hybrid hasn't tested any other charge. The valence-band top is the perfect cell's highest level, moved by r²SCAN's step from its k-point to the true top, and the gap of 1.5 eV is HSE06's by our DFT code. These values leave out spin–orbit coupling, which narrows the ground state's gap by 0.05 eV.", "As the Fermi level rises through the gap, the defect's charge goes from 0 to −1. (0/−1) lies 1.35 eV above the valence-band top and 0.12 eV below the conduction-band bottom. No positive state was found to be stable in the gap.", "Counting from the valence-band top, the study from r²SCAN+rVV10's energies, in the same gap, has (0/−1) at 1.32 eV.", "At a charge of 0, its 3 nearest Mo (at first 2.51 Å away) move about 0.05 Å inwards. At a charge of −1, with one unpaired electron and 74% of the atoms' spin on two Mo, its 3 nearest Mo (at first 2.51 Å away) move by under 0.05 Å on average."]}, "run_times": {"this_property": ["Our DFT code, r²SCAN single point, 2 runs (9 atoms): 16 s (98 k-points) and 18 s (288 k-points) on 4 vCPUs (AMD EPYC).", "Our DFT code, r²SCAN single point with band energies, 3 runs (9 atoms, 98 k-points): from 13 s (bands at 28 k-points) to 22 s (bands at 67 k-points) on 4 vCPUs (AMD EPYC), summing to 48 s.", "Our DFT code, HSE06 single point with band energies (9 atoms, 162 k-points, bands at 1 k-point): 62 s on 16 vCPUs (Intel Xeon).", "Our DFT code, r²SCAN single point with band energies (9 atoms, 162 k-points, bands at 4 k-points): 8 s on 4 vCPUs (Intel Xeon).", "Our DFT code, r²SCAN DFPT Γ-point phonons, permittivity and Born charges with their ground state (9 atoms, 200 k-points, further k-points of its own for the field's response): 52 s on 16 vCPUs (Intel Xeon).", "pydefect, finite-size charge corrections, 11 runs: 2 to 3 s each on 4 vCPUs, summing to 26 s.", "Its runs, timed or not, include those on the perfect crystal, and the semilocal search for the defect's structures."]}}